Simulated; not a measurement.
{"film": "amorphous InGaZnO₄", "defect": "an oxygen vacancy", "method": "Plane-wave PAW DFT in VASP 6.6.1, with the potentials In_d, Ga_d_GW, Zn, O and H, at 450 eV, in a periodic amorphous cell of about 72 metal atoms, made self-consistent at the one k-point (¼, ¼, ¼). Each run begins with a rough one in PBEsol, which in a charged cell gives a BRMIX warning, as it starts from neutral atoms. Every run is a single point at a structure that r²SCAN relaxed in our DFT code, in a cell that a learned potential had quenched. A defect's structure is a minimum from a search about one site. It needn't be the lowest there, nor its charge the stable one. The cell has one defect for about 100 O, and a uniform background cancels any charge. Its O are matched to the perfect film's by the least movement, which also names any vacant site, and a distance from the defect is from the nearest of that site and its H. r²SCAN and LAK are meta-GGAs, and HSE06 is a screened hybrid. A quadrupole coupling, as NMR sees it, is C_Q = eQV_zz/h, where V_zz is the largest principal value in size of the electric field gradient at the nucleus, with the atoms at rest and no spin. η is that tensor's asymmetry, from 0 to 1, and near 1 the sign of C_Q means little. Q is 2.85783 for ²H, −25.58 for ¹⁷O, 772 for ¹¹⁵In, 107 for ⁷¹Ga and 122 for ⁶⁷Zn, in mb (Pyykkö, Mol. Phys. 116, 1328, 2018), the last good to 8%. The cores are frozen, so their polarisation is left out. The atoms described are any H, any hydroxyl's O, the nearest metal to any H on metal and, where electrons are trapped, the nearby metal or pair of metals whose spheres gain most s electrons in r²SCAN. Beside an H, those must also match the metals that hold the electrons in our DFT code. If that leaves no O or no metal, the most changed one is added, which is that within 4 Å whose 1s level the defect moves most, up or down. In, Ga and Zn count as bonded to O within 2.65, 2.35 and 2.5 Å, and to H within 2.45, 2.2 and 2.25, and H to O within 1.3.", "film's_making": "The film is modelled by 8 cubic, periodic and stoichiometric cells of 168 atoms, with no surface and no hydrogen of their own. A learned potential cooled each from a melt, at 10 K/ps from 1,900 to 700 K, at no pressure. r²SCAN relaxed the cells to zero pressure, though a cube keeps a shear stress of about 1 GPa, and aged them: it put a vacancy (neutral, and +2) or a proton at each O, or a hydride beside each metal atom, relaxed, undid that and relaxed again, and kept any form that was over 0.04 eV lower with no O–O or metal–metal bond. A wider search can still find lower ones. A sputtered or ALD film isn't made so, and its structure may differ.", "known_errors": "Against PySCF's r²SCAN with all electrons in 11 small molecules, the gradients at In, Ga and Zn were on average 10 to 12% too small with the usual potentials, and 2 to 4% with semicore ones, which free the next s and p shells. With either they were about 4% too small at O, and 3% too large at H. In four cells of amorphous InGaZnO₄, semicore potentials raised In's by 10%, Ga's by 9% and Zn's by 4%. No value here is corrected for that. In five defects' cells with the usual potentials, a cutoff of 600 eV or four k-points moved an element's in r²SCAN by under 1% on average. No larger cell was tried, and no second code has repeated a film.", "lab_check": "Against seven measured couplings of Zn, Ga and O in crystalline oxides and hydroxides, r²SCAN's median miss was 20%, which misses our bar of 15%, LAK's 20% and HSE06's 18%. r²SCAN's were 20 to 26% too small at three Ga, 43% at the one Zn, and up to 17% too large at three O. With semicore potentials, which we tried afterwards, its median miss was 18%. We found none at In or H, or in a film.", "series": "Quadrupole couplings: oxygen vacancies in amorphous InGaZnO₄", "cell": {"name": "cell 3, site 151", "atoms_with_no_defect": "In24 Ga24 Zn24 O96", "side_Å": 12.92, "film's_density_g/cm³": 5.84}, "charge": "+2", "metals_about_the_vacant_site_in_the_perfect_film": "In3Zn", "atoms_within_4_Å_of_the_defect_or_described_below,_by_their_numbers_in_this_cell,_xyz_in_Å": "the vacant site: 0.00 0.00 0.00; Zn 48: -1.62 0.53 0.20; In 8: 1.51 0.56 1.48; O 124: -0.72 1.91 -0.87; In 1: 1.45 -1.23 -1.24; O 116: 2.13 0.91 -0.57; O 80: -2.06 -1.36 0.21; O 162: -0.19 -0.72 -2.42; O 86: 0.15 -0.52 2.57; O 136: 2.15 -1.51 0.78; Ga 45: -1.08 -2.95 0.09; O 96: -1.91 1.75 1.83; O 101: 0.37 -3.10 -1.03; Ga 27: 1.69 2.38 -1.63; In 9: -0.95 1.17 -2.99; O 112: 1.14 2.57 2.05; In 20: 1.20 -2.39 2.59; O 131: -2.99 0.68 -2.13; Ga 38: -0.61 3.08 2.18; O 148: 0.91 1.86 -3.23; O 90: -0.42 -3.41 1.77; Ga 31: -1.14 3.76 -0.70", "about_this_form": ["The film doesn't go back once this defect is undone, so its changes include a lasting rearrangement."], "nuclei": [{"nucleus": "¹⁷O of atom 116", "is": "the most changed O within 4 Å", "neighbours_(and_how_many_O_each_metal_has)": "Ga at 1.87 Å (4 O), In at 2.16 Å (5 O), Zn at 2.26 Å (5 O), In at 2.34 Å (5 O)", "from_the_defect_Å": 2.39, "in_the_perfect_film": "Ga at 1.82 Å (4 O), Zn at 1.89 Å (3 O), In at 2.17 Å (6 O)", "moved_from_there_Å": 0.54, "in_the_perfect_film_in_r²SCAN": {"C_Q_MHz": 4.54, "η": 0.68}, "C_Q_MHz": {"r²SCAN": -3.3, "LAK": -3.12, "HSE06": -3.47}, "η": {"r²SCAN": 0.39, "LAK": 0.36, "HSE06": 0.38}}, {"nucleus": "⁶⁷Zn of atom 48", "is": "the most changed metal within 4 Å", "neighbours": "O at 1.94, 1.97 and 2.06 Å; nearest metal Zn at 3.19 Å", "from_the_defect_Å": 1.72, "in_the_perfect_film": "O at 1.92, 1.97, 1.97 and 2.07 Å; nearest metal In at 3.05 Å", "moved_from_there_Å": 1.54, "in_the_perfect_film_in_r²SCAN": {"C_Q_MHz": -14.5, "η": 0.38}, "C_Q_MHz": {"r²SCAN": 40.0, "LAK": 40.9, "HSE06": 40.4}, "η": {"r²SCAN": 0.57, "LAK": 0.56, "HSE06": 0.62}}], "other_atoms_within_4_Å": {"columns": "the atom (and its neighbours), its distance from the defect in Å, C_Q in MHz in the perfect film in r²SCAN, the same here in r²SCAN, LAK and HSE06, and η here in r²SCAN", "rows": ["In 8 (5 O, was 6 O) 2.19 -143 228 226 245 0.99", "O 124 (InGaZn, was InGa2) 2.22 4.13 -4.44 -4.36 -4.49 0.59", "In 1 (5 O) 2.27 93 220 217 230 0.53", "O 80 (GaZn2) 2.48 5.53 7.01 6.55 7.16 0.44", "O 162 (In2Ga) 2.53 5.33 5.38 4.97 5.62 0.72", "O 86 (In2Zn, was In2Zn2) 2.62 2.04 -4.32 -4.04 4.54 0.99", "O 136 (In3Zn) 2.75 2.27 3.29 3.12 3.44 0.74", "Ga 45 (4 O) 3.14 10.0 10.4 10.4 11.1 0.68", "O 96 (GaZn3) 3.17 -3.33 -3.19 -3.14 -3.29 0.81", "O 101 (InGaZn, was In2Ga) 3.29 5.88 4.82 4.47 5.03 0.61", "Ga 27 (4 O) 3.34 -13.6 21.4 21.7 22.1 0.20", "In 9 (6 O, was 5 O) 3.35 115 209 207 218 0.41", "O 112 (InGa2) 3.48 5.51 5.03 4.63 5.28 0.73", "In 20 (5 O, was 6 O) 3.72 -286 -311 -310 -329 0.62", "O 131 (InGa2, was In2Ga2) 3.73 -1.78 -2.70 -2.59 -2.80 0.26", "Ga 38 (4 O) 3.82 10.5 10.0 9.9 10.4 0.26", "O 148 (In2Ga) 3.84 5.19 4.37 4.01 4.65 0.39", "O 90 (InGa2) 3.87 4.59 3.94 3.61 4.13 0.13", "Ga 31 (4 O) 4.00 -12.9 22.6 22.9 23.4 0.48"]}, "run_times": ["r²SCAN ground state, with core levels and field gradients, in VASP, 2 runs (167 to 168 atoms): 440 to 982 s each on 16 vCPUs (AMD EPYC, Intel Xeon).", "LAK ground state, with core levels and field gradients, in VASP (167 atoms): 746 s on 16 vCPUs (Intel Xeon).", "HSE06 ground state, with core levels and field gradients, in VASP (167 atoms): 4,036 s on 16 vCPUs (AMD EPYC)."]}